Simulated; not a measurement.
{"property": "migration barrier of a dopant or an impurity", "host": "AlAs", "host_structure": "zinc-blende", "guest": "Ge", "defect": "interstitial Ge", "charge": 2, "unpaired_electrons": 0, "choice_of_charge": "A rough first look in r²SCAN tried the charges +4, +2 and 0. This one was taken as the lowest of those over part of the gap. It needn't be the stable one at a given Fermi level.", "definition": "The highest point of the lowest path that was found on which the guest can travel without end in at least one direction, counted from the defect's lowest form (a form is a relaxed local minimum), at a fixed charge and spin. As for diffusion in equilibrium, the path needn't pass through that form, though a guest that starts there has to get out of it first. The guest may take a host atom's site while that atom stays beside it (within 3.3 Å for the lowest form, unless the path has a lower one, and about 4.7 Å on the way, or 0.3 Å more in the larger cell). It leaves out the energy to form the defect, and any trapping at others.", "method": "Plane-wave PAW DFT in our DFT code, on the host's r²SCAN lattice, with the supercell fixed and all atoms free. Forms were relaxed from many starts and joined by climbing-image elastic bands, in r²SCAN at 420 eV, in 64 sites with 2×2×2 k-points. The search then went on from its low forms and hops in 216 sites with one mean-value k-point. In all it took 85 relaxations and 63 bands in r²SCAN. r²SCAN's barrier is from single points on the deciding structures, at 520 eV with 2×2×2 k-points. HSE06's adds to each of those the change from r²SCAN to HSE06 in the 64-site cell, where both relaxed the forms and the bands. HSE06 had no search of its own. The barrier has no spin polarisation. Single points at 420 eV, with the searches' k-points, then tested the lowest form and the highest saddle against r²SCAN's triplet and, if that lay under 2.5 eV above, against a start with opposite spins. Warnings about magnetism can come from those. A charged cell has a uniform background, and no correction, which would nearly cancel in a barrier. There is no zero-point, thermal, spin–orbit or added dispersion term.", "known_errors": "Against measured barriers of interstitials, r²SCAN missed 13 in covalent semiconductors, mostly silicon, by 0.11 eV on average (at worst 0.75 too low); 5 of H, Li and He in TiO₂, SnO₂ and In₂O₃ by 0.42 eV on average (at worst 1.15 too low); and 10 loosely measured ones, most in nitrides, by 0.43 eV on average (at worst 1.15 too low). HSE06 did about as well. None was of a halogen or in HfO₂, ZrO₂ or Al₂O₃, and a measured barrier can include trapping or be along a harder direction. The search can miss a lower form or path. A second one, with other random starts and twice the effort, moved 3 of 97 barriers by over 0.1 eV. VASP, on the same structures, came within 0.02 eV of 18 r²SCAN barriers of closed-shell defects in hosts with a gap, on average, and 0.11 at worst.", "migration_barrier_eV": {"r2SCAN": 1.6, "HSE06": 1.66}, "r2SCAN_barrier_is_for_travel": "in all three dimensions", "directions": {"about": "These are r²SCAN's as relaxed, and those by extent count from form A. Directions and planes are in the conventional cell, and stand for their equivalents, which together may span more dimensions than one path does. All but the lowest had a lighter search, and so are upper bounds.", "r2SCAN_barriers_by_extent_of_travel_eV": {"in all three dimensions": 1.61}}, "path": {"about": "Structures and energies here are r²SCAN's as relaxed, before the final single points, and energies count from form A. A letter stands for all of a form's copies by symmetry, and a hop may be taken either way. Up to five of the lowest forms are listed, with those on the path. Other atoms than those named may lie well off their sites.", "forms": {"A": {"r2SCAN_energy_eV": 0.0, "is": "Ge between the sites. Nearest to the guest are 4 Al at 2.66 to 2.67 Å and 6 As at 2.86 to 2.87 Å."}, "B": {"r2SCAN_energy_eV": 0.51, "is": "Ge between the sites. Nearest to the guest are 4 As at 2.57 Å and 6 Al at 2.97 to 2.98 Å."}, "C": {"r2SCAN_energy_eV": 1.22, "is": "Ge on a site of Al, with a displaced Al atom 2.7 Å from it. Nearest to the guest are 4 As at 2.45 to 2.58 Å and 1 Al at 2.73 Å."}, "D": {"r2SCAN_energy_eV": 1.35, "is": "Ge on a site of Al, with a displaced Al atom 2.5 Å from it. Nearest to the guest are 2 As at 2.46 Å, 1 Al at 2.52 Å and 1 As at 2.92 Å."}, "E": {"r2SCAN_energy_eV": 1.35, "is": "Ge on a site of Al, with a displaced Al atom 3.0 Å from it. Nearest to the guest are 2 As at 2.51 Å, 2 As at 2.72 to 2.78 Å and 1 Al at 2.98 Å."}}, "hops": [{"hop": 1, "between": ["B", "A"], "largest_moves": "Ge by 2.5 Å", "r2SCAN_energies_along_it_eV": [0.51, 0.75, 1.61, 0.77, 0.15, 0.0], "is_the_highest": true}], "a_sequence_of_hops_that_repeats": [1, 1], "at_the_highest_saddle": "Nearest to the guest are 3 As at 2.54 Å and 3 Al at 2.64 Å."}, "r2SCAN_as_relaxed_by_sites_in_the_supercell_eV": {"64": 1.62, "216": 1.61, "64, for the larger cell's form and saddle": 1.62}, "structures": {"about": "The cells are the host's r²SCAN ones. The atoms are those within 4.5 Å of the guest, in Å from it, as r²SCAN relaxed them. The saddle needn't lie beside the lowest form.", "space_group": "F-43m (216)", "conventional_cell_ang": [[5.678, 0.0, 0.0], [0.0, 5.678, 0.0], [0.0, 0.0, 5.678]], "supercell_ang": [[0.0, 0.0, 17.034], [17.034, 0.0, 0.0], [0.0, 17.034, 0.0]], "lowest_form": ["Ge 0.00 0.00 0.00", "Al 1.54 -1.53 1.54", "Al -1.54 -1.53 -1.54", "Al -1.54 1.54 1.54", "Al 1.53 1.54 -1.54", "As 0.00 -2.86 0.00", "As 2.86 0.00 0.00", "As -2.86 0.00 0.00", "As 0.00 0.00 2.86", "As 0.00 0.00 -2.86", "As 0.00 2.87 0.00"], "highest_saddle": ["Ge 0.00 0.00 0.00", "As -0.92 -2.18 0.92", "As -0.92 0.92 -2.18", "As 2.18 0.92 0.92", "Al -2.47 -0.66 -0.67", "Al 0.67 -0.66 2.47", "Al 0.66 2.47 -0.66", "As 1.95 -1.94 -1.95", "Al 0.58 -3.49 -0.58", "Al 0.58 -0.58 -3.50", "Al 3.50 -0.58 -0.58", "As -3.69 0.83 0.83", "As -0.83 0.83 3.69", "As -0.83 3.69 0.83", "Al -2.23 2.24 2.24"]}, "warnings_in_any_run_including_those_set_aside": {"cutoff_below_recommended": "The cutoff of 420 eV is below the recommended 500 eV.", "neb_end_point": "The last end point is at least 0.050 eV higher than another geometry on the same side of the energy maximum, so the barrier from this end point is underestimated.", "lost_moment": "An atom or the cell lost its initial magnetic moment."}, "run_times": ["a first look at one charge, with several r²SCAN relaxations side by side, in our DFT code (65 atoms): 316 s on 16 vCPUs (AMD EPYC).", "a stretch of the search, which is many r²SCAN relaxations and elastic bands, in our DFT code, 5 runs (65 to 217 atoms): 2,094 to 7,035 s each on 16 vCPUs (AMD EPYC).", "r²SCAN single point, in our DFT code, 2 runs (65 atoms): 50 to 57 s each on 16 vCPUs (AMD EPYC).", "r²SCAN single point, at the higher cutoff and on the finer mesh, in our DFT code, 4 runs (217 atoms): 284 to 337 s each on 16 vCPUs (AMD EPYC).", "relaxations in r²SCAN and then in HSE06, in our DFT code (65 atoms): 196 s on 16 vCPUs (AMD EPYC).", "elastic bands in r²SCAN and then in HSE06, with their ends' relaxations, in our DFT code, 3 runs (65 atoms): 851 to 1,355 s each on 16 vCPUs (AMD EPYC).", "HSE06 single point, in our DFT code (65 atoms): 229 s on 16 vCPUs (AMD EPYC).", "r²SCAN single points that test a closed shell against spin-polarised states, in our DFT code (217 atoms): 1,007 s on 16 vCPUs (AMD EPYC).", "r²SCAN and HSE06 single points that test a closed shell against spin-polarised states, in our DFT code, 2 runs (65 atoms): 1,196 to 1,405 s each on 16 vCPUs (AMD EPYC)."]}